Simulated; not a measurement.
{"material": "Pt₃Sn(111) on MgSiN₂(100) (β-NaFeO₂ structure)", "family": "metal films on covalent crystals", "design": {"metal": "Pt3Sn(111)", "substrate": "MgSiN2(100)"}, "interface": "Pt₃Sn(111) on MgSiN₂(100) (β-NaFeO₂ structure)", "metal_structure": "L1₂", "model": "A clean film on a clean face, at 0 K. It is strained to a common cell with at least six of its atoms to a layer, and never to a smaller one or a multiple of that, even where the two lattices match, so it usually meets the face at many different sites. The work of adhesion is the work to part them, or twice the metal's surface energy if that is less. The contact angle follows from it by the Young–Dupré equation.", "method": "r²SCAN+rVV10 with PAW at 450 eV, in the DFT code. The learned potential PET-MAD searched for the face's reconstruction and the film's placing, and DFT relaxed the lowest that it found, with the ceramic's lower half held and the film's outer layers rigid. There is no dipole correction. Each material's crystal and surface energy, and an insulator's band edges, were calculated once beforehand, and aren't among this design's timed runs.", "check_against_measurements": {"summary": "This method failed its check. The work of adhesion was compared with published wetting, mostly read at second hand. Nearly all is of liquid drops, whose works were divided by 0.78, the median ratio of the liquids' measured tensions to the calculated surface energies. On 27 pairs, changes were 0.65 J/m² off, where 0.45 was allowed and predicting none gives 0.61, and the values were 0.7 J/m² too high on average, perhaps because the measured faces were oxidised. Changes of metal on one crystal were 0.44 off, against 0.70, and changes of crystal 0.92, against 0.36. The angle was not scored, and the height and the barrier are unchecked. Only six of the listed crystals were compared, and no film of Sb, Bi or a compound.", "properties": {}}, "known_limit": "The work to part is the strained film's, while the metal's surface energy is the unstrained one. The contact angle, the cap on the work of adhesion and any interface energy therefore mix the two, and may be biased where the strain changes the film's area by over 5%, as it does in this cell. The size of that bias wasn't calculated.", "warnings": ["To fit the cell, the film is strained by over 7% in one direction, far more than a thick film would hold. The work to part is that strained film's, while the metal's surface energy, which sets the contact angle and caps the work of adhesion, is the unstrained one.", "The film is perfectly ordered, and none of its elements is let gather at a face. Its contact angle is only formal."], "work_of_adhesion_J_per_m2": 2.23, "work_to_part_J_per_m2": 2.23, "work_to_part_before_sides_relax_J_per_m2": 3.19, "work_to_part_by_PET_MAD_J_per_m2": 1.66, "given_back_as_sides_relax_J_per_m2": {"film": 0.25, "ceramic": 0.71}, "contact_angle_degrees": 72, "metal_surface_energy_J_per_m2": 1.71, "ceramic_surface_energy_mean_of_both_faces_J_per_m2": 2.28, "first_layer_above_highest_ceramic_atom_angstrom": 2.25, "first_layer_to_nearest_ceramic_atom": {"Pt–N": {"least_angstrom": 2.11, "mean_angstrom": 3.2, "film_atoms": 15, "film_atoms_near_the_least": 3, "near_means_within_angstrom": 0.35}, "Pt–Mg": {"least_angstrom": 2.73, "mean_angstrom": 3.22, "film_atoms": 15, "film_atoms_near_the_least": 9, "near_means_within_angstrom": 0.35}, "Pt–Si": {"least_angstrom": 2.38, "mean_angstrom": 3.29, "film_atoms": 15, "film_atoms_near_the_least": 4, "near_means_within_angstrom": 0.35}, "Sn–N": {"least_angstrom": 2.08, "mean_angstrom": 2.39, "film_atoms": 5, "film_atoms_near_the_least": 4, "near_means_within_angstrom": 0.35}, "Sn–Mg": {"least_angstrom": 3.13, "mean_angstrom": 3.37, "film_atoms": 5, "film_atoms_near_the_least": 3, "near_means_within_angstrom": 0.35}, "Sn–Si": {"least_angstrom": 3.0, "mean_angstrom": 3.26, "film_atoms": 5, "film_atoms_near_the_least": 3, "near_means_within_angstrom": 0.35}}, "in_the_top_angstrom_of_a_cell_of_the_bare_face": "3 N, 2 Mg and 2 Si", "area_angstrom2": 128.3, "film_principal_strains": [0.0139, -0.0909], "angle_as_laid_between_film_shortest_in_plane_bond_and_face_shortest_repeat_degrees": 27.4, "k_mesh": [3, 2, 1], "electron_barrier_with_HSE06_edges_eV": 3.79, "ceramic_HSE06_gap_on_its_mesh_eV": 5.58, "barrier_range_over_the_middle_atoms_eV": 0.57, "barrier_definition": "The bulk's HSE06 conduction edge, lined up on the electrostatic potential at the slab's middle atoms, less the slab's r²SCAN+rVV10 Fermi level. The range is the span of those atoms' line-ups. That span is between single sites of a thin, relaxed slab, and isn't the mean's error. In 173 test designs the innermost atoms alone moved the mean by at most about 0.25 eV.", "bulk_HSE06_and_r2SCAN_edges_seconds_on_16_CPUs": 57, "crystals": ["MgSiN₂ is indexed in Pna21, with a = 5.263 Å, b = 6.444 Å, c = 4.979 Å, as DFT relaxed it. It started from the Materials Project's entry mp-3677, which PET-MAD relaxed first.", "Pt₃Sn is indexed in Pm-3m, with a = 4.010 Å, as DFT relaxed it. It started from the Crystallography Open Database's entry 1523555, which PET-MAD relaxed first."], "structure_relaxed_by_PET_MAD": {"cell_angstrom": [[0.0, -9.957, 0.0], [12.888, -4.979, 0.0], [0.0, 0.0, 29.803]], "elements": ["N", "N", "N", "N", "Mg", "Mg", "Mg", "Mg", "Si", "Si", "Si", "Si", "N", "N", "N", "N", "N", "N", "N", "N", "Si", "Si", "Si", "Si", "Mg", "Mg", "Mg", "Mg", "N", "N", "N", "N", "N", "N", "N", "N", "Mg", "Mg", "Mg", "Mg", "Si", "Si", "Si", "Si", "N", "N", "N", "N", "N", "N", "N", "N", "Si", "Si", "Si", "Si", "Mg", "Mg", "Mg", "Mg", "N", "N", "N", "N", "N", "N", "N", "N", "Mg", "Mg", "Mg", "Mg", "Si", "Si", "Si", "Si", "N", "N", "N", "N", "N", "N", "N", "N", "Si", "Si", "Si", "Si", "Mg", "Mg", "Mg", "Mg", "N", "N", "N", "N", "N", "N", "N", "N", "Mg", "Mg", "Mg", "Mg", "Si", "Si", "Si", "Si", "N", "N", "N", "N", "N", "N", "N", "N", "Si", "Si", "Si", "Si", "Mg", "Mg", "Mg", "Mg", "N", "N", "N", "N", "Pt", "Pt", "Pt", "Pt", "Pt", "Pt", "Pt", "Pt", "Pt", "Pt", "Pt", "Pt", "Pt", "Pt", "Pt", "Sn", "Sn", "Sn", "Sn", "Sn", "Pt", "Pt", "Pt", "Pt", "Pt", "Pt", "Pt", "Pt", "Pt", "Pt", "Pt", "Pt", "Pt", "Pt", "Pt", "Sn", "Sn", "Sn", "Sn", "Sn", "Pt", "Pt", "Pt", "Pt", "Pt", "Pt", "Pt", "Pt", "Pt", "Pt", "Pt", "Pt", "Pt", "Pt", "Pt", "Sn", "Sn", "Sn", "Sn", "Sn", "Pt", "Pt", "Pt", "Pt", "Pt", "Pt", "Pt", "Pt", "Pt", "Pt", "Pt", "Pt", "Pt", "Pt", "Pt", "Sn", "Sn", "Sn", "Sn", "Sn"], "positions_angstrom": [[0.945, -5.445, 5.5], [0.945, -0.466, 5.5], [7.389, -5.445, 5.5], [7.389, -10.423, 5.5], [0.818, -7.455, 5.537], [0.818, -2.476, 5.537], [7.262, -7.455, 5.537], [7.262, -12.433, 5.537], [3.963, -7.356, 6.056], [3.963, -2.378, 6.056], [10.407, -7.356, 6.056], [10.407, -12.335, 6.056], [3.836, -5.739, 5.852], [3.836, -10.718, 5.852], [10.28, -5.739, 5.852], [10.28, -10.718, 5.852], [2.577, -8.244, 6.28], [2.577, -3.265, 6.28], [9.021, -8.244, 6.28], [9.021, -13.222, 6.28], [2.32, -10.002, 6.349], [2.32, -5.024, 6.349], [8.764, -10.002, 6.349], [8.764, -5.024, 6.349], [5.672, -5.037, 6.391], [5.672, -10.016, 6.391], [12.116, -5.037, 6.391], [12.116, -10.016, 6.391], [5.459, -7.933, 6.592], [5.459, -2.954, 6.592], [11.903, -7.933, 6.592], [11.903, -12.912, 6.592], [2.233, -5.403, 8.116], [2.233, -10.381, 8.116], [8.677, -5.403, 8.116], [8.677, -10.381, 8.116], [2.381, -7.519, 8.281], [2.381, -2.541, 8.281], [8.825, -7.519, 8.281], [8.825, -12.498, 8.281], [5.648, -7.452, 8.318], [5.648, -2.474, 8.318], [12.092, -7.452, 8.318], [12.092, -12.431, 8.318], [5.823, -5.734, 8.411], [5.823, -10.713, 8.411], [12.267, -5.734, 8.411], [12.267, -10.713, 8.411], [0.603, -8.23, 8.925], [0.603, -3.252, 8.925], [7.047, -8.23, 8.925], [7.047, -3.252, 8.925], [0.808, -9.957, 9.025], [0.808, -4.978, 9.025], [7.252, -9.957, 9.025], [7.252, -4.978, 9.025], [4.013, -5.038, 9.099], [4.013, -10.017, 9.099], [10.458, -5.038, 9.099], [10.458, -10.017, 9.099], [4.224, -7.914, 9.228], [4.224, -2.935, 9.228], [10.668, -7.914, 9.228], [10.668, -12.893, 9.228], [0.996, -5.416, 10.737], [0.998, -0.43, 10.741], [7.426, -5.422, 10.71], [7.417, -10.389, 10.717], [0.794, -7.536, 10.897], [0.794, -2.542, 10.875], [7.212, -7.519, 10.855], [7.215, -12.489, 10.85], [4.021, -7.468, 10.952], [4.017, -2.492, 10.951], [10.472, -7.464, 10.916], [10.468, -12.43, 10.914], [3.822, -5.74, 11.074], [3.826, -10.724, 11.056], [10.293, -5.74, 11.016], [10.27, -10.708, 11.013], [2.615, -8.236, 11.594], [2.598, -3.246, 11.61], [9.031, -8.219, 11.51], [9.03, -13.201, 11.482], [2.412, -9.968, 11.72], [2.395, -4.976, 11.712], [8.848, -9.945, 11.621], [8.862, -4.969, 11.603], [5.639, -5.042, 11.767], [5.627, -10.022, 11.766], [12.085, -4.992, 11.738], [12.079, -10.058, 11.759], [5.444, -7.905, 11.898], [5.456, -2.928, 11.864], [11.889, -7.938, 11.839], [11.871, -12.852, 11.857], [2.173, -5.414, 13.432], [2.237, -10.418, 13.448], [8.677, -5.421, 13.267], [8.66, -10.423, 13.292], [2.398, -7.535, 13.57], [2.399, -2.586, 13.644], [8.814, -7.493, 13.447], [8.865, -12.512, 13.426], [5.622, -7.469, 13.598], [5.598, -2.513, 13.565], [12.026, -7.457, 13.506], [12.036, -12.48, 13.597], [5.869, -5.751, 13.713], [5.812, -10.735, 13.714], [12.273, -5.755, 13.638], [12.198, -10.74, 13.722], [0.594, -8.246, 14.128], [0.492, -3.27, 14.289], [7.06, -8.259, 14.212], [7.067, -3.258, 14.165], [0.757, -9.926, 14.309], [0.725, -5.021, 14.365], [7.279, -10.0, 14.262], [7.315, -4.988, 14.24], [4.026, -5.203, 14.567], [4.025, -9.971, 14.573], [10.449, -5.171, 14.449], [10.418, -9.946, 14.442], [4.218, -7.856, 14.531], [4.228, -3.048, 14.458], [10.57, -7.861, 14.322], [10.579, -13.007, 14.38], [10.892, -15.15, 17.243], [8.433, -20.186, 16.372], [18.894, -19.932, 17.364], [16.119, -15.269, 17.238], [13.672, -20.246, 16.754], [13.52, -15.3, 16.717], [10.981, -20.122, 17.319], [8.362, -15.418, 16.312], [18.704, -25.341, 16.894], [16.258, -20.273, 17.205], [12.395, -22.746, 17.43], [10.054, -17.675, 16.37], [7.426, -12.835, 16.292], [17.46, -22.838, 16.678], [15.046, -17.786, 17.43], [12.662, -17.793, 16.399], [10.078, -12.56, 16.355], [7.166, -17.73, 16.419], [17.49, -17.754, 16.505], [14.93, -22.718, 17.186], [11.084, -18.667, 19.699], [8.685, -13.729, 18.545], [19.211, -23.854, 19.593], [16.444, -18.753, 19.644], [13.844, -13.827, 19.596], [13.747, -18.774, 19.629], [11.122, -13.738, 19.697], [8.733, -18.511, 18.565], [19.152, -18.633, 19.741], [16.547, -23.572, 19.479], [12.491, -16.281, 19.468], [9.73, -21.194, 19.698], [7.337, -16.286, 19.604], [17.708, -16.224, 19.654], [14.994, -21.254, 19.628], [12.378, -21.126, 19.522], [9.882, -16.193, 19.489], [7.339, -11.348, 18.799], [17.654, -21.202, 19.392], [15.093, -16.206, 19.6], [13.795, -17.125, 21.988], [11.217, -22.104, 21.988], [8.64, -17.125, 21.988], [18.95, -17.125, 21.988], [16.372, -22.104, 21.988], [11.217, -17.125, 21.988], [8.64, -12.146, 21.988], [18.95, -22.104, 21.988], [16.372, -17.125, 21.988], [13.795, -22.104, 21.988], [12.506, -19.614, 21.988], [9.928, -14.636, 21.988], [7.351, -19.614, 21.988], [17.661, -19.614, 21.988], [15.084, -14.636, 21.988], [12.506, -14.636, 21.988], [9.928, -19.614, 21.988], [7.351, -14.636, 21.988], [17.661, -24.593, 21.988], [15.083, -19.614, 21.988], [11.217, -15.465, 24.303], [8.64, -20.444, 24.303], [18.95, -20.444, 24.303], [16.372, -15.465, 24.303], [13.795, -20.444, 24.303], [13.795, -15.465, 24.303], [11.217, -20.444, 24.303], [8.64, -15.465, 24.303], [18.95, -25.423, 24.303], [16.372, -20.444, 24.303], [12.506, -22.933, 24.303], [9.928, -17.955, 24.303], [7.351, -12.976, 24.303], [17.661, -22.933, 24.303], [15.084, -17.955, 24.303], [12.506, -17.955, 24.303], [9.928, -12.976, 24.303], [7.351, -17.955, 24.303], [17.661, -17.955, 24.303], [15.083, -22.933, 24.303]]}, "structure_relaxed_by_DFT": {"cell_angstrom": [[0.0, -9.957, 0.0], [12.888, -4.979, 0.0], [0.0, 0.0, 29.803]], "elements": ["N", "N", "N", "N", "Mg", "Mg", "Mg", "Mg", "Si", "Si", "Si", "Si", "N", "N", "N", "N", "N", "N", "N", "N", "Si", "Si", "Si", "Si", "Mg", "Mg", "Mg", "Mg", "N", "N", "N", "N", "N", "N", "N", "N", "Mg", "Mg", "Mg", "Mg", "Si", "Si", "Si", "Si", "N", "N", "N", "N", "N", "N", "N", "N", "Si", "Si", "Si", "Si", "Mg", "Mg", "Mg", "Mg", "N", "N", "N", "N", "N", "N", "N", "N", "Mg", "Mg", "Mg", "Mg", "Si", "Si", "Si", "Si", "N", "N", "N", "N", "N", "N", "N", "N", "Si", "Si", "Si", "Si", "Mg", "Mg", "Mg", "Mg", "N", "N", "N", "N", "N", "N", "N", "N", "Mg", "Mg", "Mg", "Mg", "Si", "Si", "Si", "Si", "N", "N", "N", "N", "N", "N", "N", "N", "Si", "Si", "Si", "Si", "Mg", "Mg", "Mg", "Mg", "N", "N", "N", "N", "Pt", "Pt", "Pt", "Pt", "Pt", "Pt", "Pt", "Pt", "Pt", "Pt", "Pt", "Pt", "Pt", "Pt", "Pt", "Sn", "Sn", "Sn", "Sn", "Sn", "Pt", "Pt", "Pt", "Pt", "Pt", "Pt", "Pt", "Pt", "Pt", "Pt", "Pt", "Pt", "Pt", "Pt", "Pt", "Sn", "Sn", "Sn", "Sn", "Sn", "Pt", "Pt", "Pt", "Pt", "Pt", "Pt", "Pt", "Pt", "Pt", "Pt", "Pt", "Pt", "Pt", "Pt", "Pt", "Sn", "Sn", "Sn", "Sn", "Sn", "Pt", "Pt", "Pt", "Pt", "Pt", "Pt", "Pt", "Pt", "Pt", "Pt", "Pt", "Pt", "Pt", "Pt", "Pt", "Sn", "Sn", "Sn", "Sn", "Sn"], "positions_angstrom": [[0.945, -5.445, 5.5], [0.945, -0.466, 5.5], [7.389, -5.445, 5.5], [7.389, -10.423, 5.5], [0.818, -7.455, 5.537], [0.818, -2.476, 5.537], [7.262, -7.455, 5.537], [7.262, -12.433, 5.537], [3.963, -7.356, 6.056], [3.963, -2.378, 6.056], [10.407, -7.356, 6.056], [10.407, -12.335, 6.056], [3.836, -5.739, 5.852], [3.836, -10.718, 5.852], [10.28, -5.739, 5.852], [10.28, -10.718, 5.852], [2.577, -8.244, 6.28], [2.577, -3.265, 6.28], [9.021, -8.244, 6.28], [9.021, -13.222, 6.28], [2.32, -10.002, 6.349], [2.32, -5.024, 6.349], [8.764, -10.002, 6.349], [8.764, -5.024, 6.349], [5.672, -5.037, 6.391], [5.672, -10.016, 6.391], [12.116, -5.037, 6.391], [12.116, -10.016, 6.391], [5.459, -7.933, 6.592], [5.459, -2.954, 6.592], [11.903, -7.933, 6.592], [11.903, -12.912, 6.592], [2.233, -5.403, 8.116], [2.233, -10.381, 8.116], [8.677, -5.403, 8.116], [8.677, -10.381, 8.116], [2.381, -7.519, 8.281], [2.381, -2.541, 8.281], [8.825, -7.519, 8.281], [8.825, -12.498, 8.281], [5.648, -7.452, 8.318], [5.648, -2.474, 8.318], [12.092, -7.452, 8.318], [12.092, -12.431, 8.318], [5.823, -5.734, 8.411], [5.823, -10.713, 8.411], [12.267, -5.734, 8.411], [12.267, -10.713, 8.411], [0.603, -8.23, 8.925], [0.603, -3.252, 8.925], [7.047, -8.23, 8.925], [7.047, -3.252, 8.925], [0.808, -9.957, 9.025], [0.808, -4.978, 9.025], [7.252, -9.957, 9.025], [7.252, -4.978, 9.025], [4.013, -5.038, 9.099], [4.013, -10.017, 9.099], [10.458, -5.038, 9.099], [10.458, -10.017, 9.099], [4.224, -7.914, 9.228], [4.224, -2.935, 9.228], [10.668, -7.914, 9.228], [10.668, -12.893, 9.228], [1.002, -5.423, 10.738], [1.004, -0.439, 10.742], [7.428, -5.432, 10.712], [7.419, -10.398, 10.717], [0.802, -7.538, 10.882], [0.804, -2.547, 10.867], [7.217, -7.523, 10.844], [7.224, -12.492, 10.835], [4.027, -7.472, 10.946], [4.027, -2.497, 10.948], [10.471, -7.468, 10.908], [10.472, -12.437, 10.908], [3.829, -5.744, 11.079], [3.834, -10.728, 11.061], [10.295, -5.743, 11.016], [10.272, -10.714, 11.013], [2.621, -8.241, 11.596], [2.607, -3.25, 11.616], [9.034, -8.226, 11.512], [9.035, -13.208, 11.487], [2.415, -9.975, 11.714], [2.4, -4.981, 11.709], [8.85, -9.954, 11.614], [8.863, -4.977, 11.602], [5.648, -5.05, 11.77], [5.635, -10.028, 11.764], [12.088, -5.0, 11.725], [12.082, -10.06, 11.739], [5.452, -7.916, 11.892], [5.472, -2.942, 11.863], [11.891, -7.947, 11.826], [11.881, -12.868, 11.848], [2.172, -5.428, 13.428], [2.236, -10.436, 13.437], [8.675, -5.442, 13.263], [8.658, -10.441, 13.28], [2.406, -7.544, 13.56], [2.402, -2.597, 13.644], [8.809, -7.506, 13.438], [8.856, -12.524, 13.416], [5.623, -7.48, 13.589], [5.622, -2.527, 13.559], [12.025, -7.47, 13.489], [12.041, -12.487, 13.575], [5.875, -5.765, 13.723], [5.827, -10.753, 13.712], [12.275, -5.768, 13.626], [12.202, -10.75, 13.696], [0.596, -8.263, 14.122], [0.488, -3.282, 14.272], [7.056, -8.279, 14.207], [7.081, -3.276, 14.197], [0.766, -9.948, 14.294], [0.725, -5.033, 14.342], [7.293, -10.023, 14.266], [7.327, -5.002, 14.25], [4.017, -5.206, 14.542], [4.022, -9.991, 14.551], [10.454, -5.175, 14.425], [10.415, -9.966, 14.412], [4.222, -7.88, 14.524], [4.242, -3.055, 14.442], [10.565, -7.879, 14.31], [10.58, -13.005, 14.356], [10.882, -15.162, 17.237], [8.45, -20.22, 16.358], [18.925, -20.024, 17.369], [16.11, -15.292, 17.199], [13.702, -20.289, 16.706], [13.514, -15.328, 16.674], [10.99, -20.143, 17.289], [8.396, -15.449, 16.318], [18.72, -25.331, 16.913], [16.293, -20.284, 17.196], [12.402, -22.765, 17.379], [10.065, -17.731, 16.362], [7.409, -12.88, 16.375], [17.48, -22.88, 16.685], [15.074, -17.8, 17.358], [12.67, -17.831, 16.39], [10.06, -12.593, 16.327], [7.183, -17.758, 16.384], [17.532, -17.771, 16.481], [14.931, -22.743, 17.06], [11.125, -18.681, 19.637], [8.71, -13.822, 18.608], [19.179, -23.843, 19.521], [16.449, -18.74, 19.595], [13.868, -13.852, 19.524], [13.772, -18.754, 19.576], [11.176, -13.76, 19.666], [8.752, -18.562, 18.557], [19.134, -18.619, 19.689], [16.528, -23.576, 19.426], [12.478, -16.278, 19.362], [9.734, -21.199, 19.632], [7.328, -16.27, 19.539], [17.69, -16.193, 19.597], [14.968, -21.244, 19.55], [12.375, -21.148, 19.488], [9.876, -16.251, 19.497], [7.344, -11.383, 18.796], [17.643, -21.226, 19.423], [15.077, -16.25, 19.564], [13.784, -17.09, 21.939], [11.206, -22.069, 21.939], [8.629, -17.09, 21.939], [18.939, -17.09, 21.939], [16.362, -22.069, 21.939], [11.206, -17.09, 21.939], [8.629, -12.112, 21.939], [18.939, -22.069, 21.939], [16.361, -17.09, 21.939], [13.784, -22.069, 21.939], [12.495, -19.58, 21.939], [9.918, -14.601, 21.939], [7.34, -19.58, 21.939], [17.65, -19.58, 21.939], [15.073, -14.601, 21.939], [12.495, -14.601, 21.939], [9.918, -19.58, 21.939], [7.34, -14.601, 21.939], [17.65, -24.558, 21.939], [15.073, -19.58, 21.939], [11.206, -15.431, 24.254], [8.629, -20.409, 24.254], [18.939, -20.409, 24.254], [16.362, -15.431, 24.254], [13.784, -20.409, 24.254], [13.784, -15.431, 24.254], [11.206, -20.409, 24.254], [8.629, -15.431, 24.254], [18.939, -25.388, 24.254], [16.361, -20.409, 24.254], [12.495, -22.899, 24.254], [9.918, -17.92, 24.254], [7.34, -12.941, 24.254], [17.65, -22.899, 24.254], [15.073, -17.92, 24.254], [12.495, -17.92, 24.254], [9.918, -12.941, 24.254], [7.34, -17.92, 24.254], [17.65, -17.92, 24.254], [15.073, -22.899, 24.254]]}, "run_times": ["search of a film's placings with PET-MAD (208 atoms): 460 s on 16 vCPUs (AMD EPYC).", "r²SCAN+rVV10 relaxation of a slab, 5 runs (80 to 208 atoms): 112 to 2,322 s each on 16 vCPUs (Intel Xeon).", "r²SCAN+rVV10 levels of a slab (208 atoms): 302 s on 16 vCPUs (Intel Xeon)."]}